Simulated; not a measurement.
{"series": "Responses to fields and strains: Fluorite oxides with 4 In on cation sites and 4 Nb on cation sites, in a cell of 32 formula units, stress-free", "what_changes": "the host", "about": "These values are gathered from the members' own records, and the series may have further members that aren't given here. A pair of members is compared in the methods that have both. The methods disagree on it if two put it in opposite orders, each by more than any stated margin, and it's otherwise too close to tell if one is within that margin. Signs are counted likewise. A percentage is null where the mean size is within the margin. Agreement between methods doesn't show that they're right.", "quantities": [{"quantity": "the polar phase's mean static permittivity", "methods_and_checks": ["DFT, for one domain at 0 K, from structures that the learned potential PET-MAD proposed. Each functional has its own relaxations. Against measurements, the static permittivity of stress-free cells in r²SCAN+rVV10 had errors of −31 to +145% (8 values) in HfO2 and its alloys and −11 to +27% (6 values) in ZrO2 and its alloys."], "members": [{"member": "Hf0.5Zr0.5O2", "r²SCAN+rVV10": 24.5, "r²SCAN": 25.6, "PBEsol": 26.1, "LDA": 24.3, "HSE06": 25.1}, {"member": "HfO2", "r²SCAN+rVV10": 22.9, "r²SCAN": 23.9, "PBEsol": 24.6, "LDA": 23.0, "HSE06": 23.5}, {"member": "ZrO2", "r²SCAN+rVV10": 26.4, "r²SCAN": 27.6, "PBEsol": 28.0, "LDA": 25.8, "HSE06": 27.1}], "agreement": {"margin": 0.3, "all methods": {"on_each_member's_sign": {"agree": 3, "disagree": 0}, "on_each_pair's_order": {"agree": 3, "disagree": 0}}, "r²SCAN against r²SCAN+rVV10": {"on_each_member's_sign": {"agree": 3, "disagree": 0}, "on_each_pair's_order": {"agree": 3, "disagree": 0}, "mean_difference": 1.1, "mean_absolute_difference_as_percent_of_the_mean_size": 4.5, "mean_absolute_difference_in_changes_between_members_as_percent_of_their_mean_size": 5.7}, "PBEsol against r²SCAN+rVV10": {"on_each_member's_sign": {"agree": 3, "disagree": 0}, "on_each_pair's_order": {"agree": 3, "disagree": 0}, "mean_difference": 1.63, "mean_absolute_difference_as_percent_of_the_mean_size": 6.6, "mean_absolute_difference_in_changes_between_members_as_percent_of_their_mean_size": 2.9}, "LDA against r²SCAN+rVV10": {"on_each_member's_sign": {"agree": 3, "disagree": 0}, "on_each_pair's_order": {"agree": 3, "disagree": 0}, "mean_difference": -0.233, "mean_absolute_difference_as_percent_of_the_mean_size": 1.2, "mean_absolute_difference_in_changes_between_members_as_percent_of_their_mean_size": 20.0}, "HSE06 against r²SCAN+rVV10": {"on_each_member's_sign": {"agree": 3, "disagree": 0}, "on_each_pair's_order": {"agree": 3, "disagree": 0}, "mean_difference": 0.633, "mean_absolute_difference_as_percent_of_the_mean_size": 2.6, "mean_absolute_difference_in_changes_between_members_as_percent_of_their_mean_size": 2.9}}}, {"quantity": "the polar phase's e33, in C/m²", "methods_and_checks": ["DFT, for one domain at 0 K, from structures that the learned potential PET-MAD proposed. Each functional has its own relaxations. Signs are for an axis along the polarisation, as counted from the fluorite structure. This quantity wasn't checked against measurements in HfO2 or ZrO2."], "members": [{"member": "Hf0.5Zr0.5O2", "r²SCAN+rVV10": -1.75, "r²SCAN": -1.73, "PBEsol": -1.68, "LDA": -1.78, "HSE06": -1.84}, {"member": "HfO2", "r²SCAN+rVV10": -1.58, "r²SCAN": -1.57, "PBEsol": -1.55, "LDA": -1.62, "HSE06": -1.71}, {"member": "ZrO2", "r²SCAN+rVV10": -1.93, "r²SCAN": -1.9, "PBEsol": -1.82, "LDA": -1.94, "HSE06": -2.01}], "agreement": {"margin": 0.015, "all methods": {"on_each_member's_sign": {"agree": 3, "disagree": 0}, "on_each_pair's_order": {"agree": 3, "disagree": 0}}, "r²SCAN against r²SCAN+rVV10": {"on_each_member's_sign": {"agree": 3, "disagree": 0}, "on_each_pair's_order": {"agree": 3, "disagree": 0}, "mean_difference": 0.02, "mean_absolute_difference_as_percent_of_the_mean_size": 1.1, "mean_absolute_difference_in_changes_between_members_as_percent_of_their_mean_size": 5.7}, "PBEsol against r²SCAN+rVV10": {"on_each_member's_sign": {"agree": 3, "disagree": 0}, "on_each_pair's_order": {"agree": 3, "disagree": 0}, "mean_difference": 0.07, "mean_absolute_difference_as_percent_of_the_mean_size": 4.0, "mean_absolute_difference_in_changes_between_members_as_percent_of_their_mean_size": 22.9}, "LDA against r²SCAN+rVV10": {"on_each_member's_sign": {"agree": 3, "disagree": 0}, "on_each_pair's_order": {"agree": 3, "disagree": 0}, "mean_difference": -0.0267, "mean_absolute_difference_as_percent_of_the_mean_size": 1.5, "mean_absolute_difference_in_changes_between_members_as_percent_of_their_mean_size": 8.6}, "HSE06 against r²SCAN+rVV10": {"on_each_member's_sign": {"agree": 3, "disagree": 0}, "on_each_pair's_order": {"agree": 3, "disagree": 0}, "mean_difference": -0.1, "mean_absolute_difference_as_percent_of_the_mean_size": 5.7, "mean_absolute_difference_in_changes_between_members_as_percent_of_their_mean_size": 14.3}}}, {"quantity": "the polar phase's d33 with its plane clamped, in pm/V", "methods_and_checks": ["DFT, for one domain at 0 K, from structures that the learned potential PET-MAD proposed. Each functional has its own relaxations. Signs are for an axis along the polarisation, as counted from the fluorite structure. This quantity wasn't checked against measurements in HfO2 or ZrO2."], "members": [{"member": "Hf0.5Zr0.5O2", "r²SCAN+rVV10": -4.79, "r²SCAN": -4.74, "PBEsol": -4.8, "LDA": -4.88, "HSE06": -5.01}, {"member": "HfO2", "r²SCAN+rVV10": -4.15, "r²SCAN": -4.12, "PBEsol": -4.26, "LDA": -4.27, "HSE06": -4.51}, {"member": "ZrO2", "r²SCAN+rVV10": -5.45, "r²SCAN": -5.38, "PBEsol": -5.34, "LDA": -5.5, "HSE06": -5.65}], "agreement": {"margin": 0.05, "all methods": {"on_each_member's_sign": {"agree": 3, "disagree": 0}, "on_each_pair's_order": {"agree": 3, "disagree": 0}}, "r²SCAN against r²SCAN+rVV10": {"on_each_member's_sign": {"agree": 3, "disagree": 0}, "on_each_pair's_order": {"agree": 3, "disagree": 0}, "mean_difference": 0.05, "mean_absolute_difference_as_percent_of_the_mean_size": 1.0, "mean_absolute_difference_in_changes_between_members_as_percent_of_their_mean_size": 3.1}, "PBEsol against r²SCAN+rVV10": {"on_each_member's_sign": {"agree": 3, "disagree": 0}, "on_each_pair's_order": {"agree": 3, "disagree": 0}, "mean_difference": -0.00333, "mean_absolute_difference_as_percent_of_the_mean_size": 1.6, "mean_absolute_difference_in_changes_between_members_as_percent_of_their_mean_size": 16.9}, "LDA against r²SCAN+rVV10": {"on_each_member's_sign": {"agree": 3, "disagree": 0}, "on_each_pair's_order": {"agree": 3, "disagree": 0}, "mean_difference": -0.0867, "mean_absolute_difference_as_percent_of_the_mean_size": 1.8, "mean_absolute_difference_in_changes_between_members_as_percent_of_their_mean_size": 5.4}, "HSE06 against r²SCAN+rVV10": {"on_each_member's_sign": {"agree": 3, "disagree": 0}, "on_each_pair's_order": {"agree": 3, "disagree": 0}, "mean_difference": -0.26, "mean_absolute_difference_as_percent_of_the_mean_size": 5.4, "mean_absolute_difference_in_changes_between_members_as_percent_of_their_mean_size": 12.3}}}, {"quantity": "the tetragonal phase's mean static permittivity", "methods_and_checks": ["DFT, for one domain at 0 K, from structures that the learned potential PET-MAD proposed. Each functional has its own relaxations. Against measurements, the static permittivity of stress-free cells in r²SCAN+rVV10 had errors of −31 to +145% (8 values) in HfO2 and its alloys and −11 to +27% (6 values) in ZrO2 and its alloys."], "members": [{"member": "Hf0.5Zr0.5O2", "note": "In r²SCAN, PBEsol and HSE06 the tetragonal cell has distorted with the cell's own period, and only 58 to 67% of the Hf and Zr that could have eight bonds keep them. That can halve its permittivity. The other methods are in a less distorted form. In r²SCAN+rVV10 the tetragonal cell would deform if it were wholly free, so its permittivity is only that of a held cell. The other methods weren't tested for that. The tetragonal phase's ions don't respond linearly to fields of ±1 MV/cm in r²SCAN+rVV10, so its linear values may hold only for much smaller ones.", "PBEsol": 75.1, "LDA": 76.7, "HSE06": 59.4}, {"member": "HfO2", "note": "In every method the tetragonal cell has distorted with the cell's own period, and only 46 to 58% of the Hf and Zr that could have eight bonds keep them. That can halve its permittivity.", "r²SCAN+rVV10": 43.3, "r²SCAN": 44.8, "PBEsol": 52.0, "LDA": 46.0}, {"member": "ZrO2", "note": "In HSE06 the tetragonal cell has distorted with the cell's own period, and only 71% of the Hf and Zr that could have eight bonds keep them. That can halve its permittivity. The other methods are in a less distorted form.", "r²SCAN+rVV10": 58.4, "r²SCAN": 71.5, "PBEsol": 70.0, "LDA": 56.6, "HSE06": 117.8}]}, {"quantity": "the monoclinic phase's mean static permittivity", "methods_and_checks": ["DFT, for one domain at 0 K, from structures that the learned potential PET-MAD proposed. Each functional has its own relaxations. Against measurements, the static permittivity of stress-free cells in r²SCAN+rVV10 had errors of −31 to +145% (8 values) in HfO2 and its alloys and −11 to +27% (6 values) in ZrO2 and its alloys."], "members": [{"member": "Hf0.5Zr0.5O2", "r²SCAN+rVV10": 20.0, "r²SCAN": 20.3, "PBEsol": 21.0, "LDA": 19.9, "HSE06": 19.8}, {"member": "HfO2", "r²SCAN+rVV10": 19.0, "r²SCAN": 19.4, "PBEsol": 20.1, "LDA": 19.1, "HSE06": 18.9}, {"member": "ZrO2", "r²SCAN+rVV10": 21.1, "r²SCAN": 21.4, "PBEsol": 22.0, "LDA": 20.8, "HSE06": 20.7}], "agreement": {"margin": 0.2, "all methods": {"on_each_member's_sign": {"agree": 3, "disagree": 0}, "on_each_pair's_order": {"agree": 3, "disagree": 0}}, "r²SCAN against r²SCAN+rVV10": {"on_each_member's_sign": {"agree": 3, "disagree": 0}, "on_each_pair's_order": {"agree": 3, "disagree": 0}, "mean_difference": 0.333, "mean_absolute_difference_as_percent_of_the_mean_size": 1.7, "mean_absolute_difference_in_changes_between_members_as_percent_of_their_mean_size": 4.8}, "PBEsol against r²SCAN+rVV10": {"on_each_member's_sign": {"agree": 3, "disagree": 0}, "on_each_pair's_order": {"agree": 3, "disagree": 0}, "mean_difference": 1.0, "mean_absolute_difference_as_percent_of_the_mean_size": 5.0, "mean_absolute_difference_in_changes_between_members_as_percent_of_their_mean_size": 9.5}, "LDA against r²SCAN+rVV10": {"on_each_member's_sign": {"agree": 3, "disagree": 0}, "on_each_pair's_order": {"agree": 3, "disagree": 0}, "mean_difference": -0.1, "mean_absolute_difference_as_percent_of_the_mean_size": 0.8, "mean_absolute_difference_in_changes_between_members_as_percent_of_their_mean_size": 19.0}, "HSE06 against r²SCAN+rVV10": {"on_each_member's_sign": {"agree": 3, "disagree": 0}, "on_each_pair's_order": {"agree": 3, "disagree": 0}, "mean_difference": -0.233, "mean_absolute_difference_as_percent_of_the_mean_size": 1.2, "mean_absolute_difference_in_changes_between_members_as_percent_of_their_mean_size": 14.3}}}]}